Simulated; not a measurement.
{"formula": "LiReO2F4", "space_group": "P-42_1m", "property": "large polarons", "method": {"name": "r²SCAN+rVV10, by Fröhlich's model and Feynman's solution of it, from the band masses, the Born charges and the vibrations at Γ, with the response to a field in r²SCAN", "program": "dft", "known_error": "In our tests on six simple semiconductors and halides, the electrons' coupling lay within 20% of the value that follows from measurements in five (listed by Devreese, arXiv:cond-mat/0004497) and was half of it in CuCl (whose measured phonon we took from memory), and holes, edges of d or f bands and compounds of Pb, Bi or Po weren't tested."}, "notes": ["Spin–orbit coupling is left out. Where an edge is made of the levels of Re, other than s levels, it can change that carrier's mass severalfold, and the other values change with the mass.", "Masses are in electron masses, at the polar phonons' energy from each band edge, and α is the Fröhlich coupling. The model leaves out short-range forces, which can trap a carrier whatever its α.", "The remaining notes are on the crystal's structure and ground state.", "The gap of a halide in r²SCAN+rVV10 is typically 25 to 35% too narrow, by our tests.", "With spin–orbit coupling a gap in r²SCAN+rVV10 is usually too narrow, so it needn't be nearer the real one than the gap without."], "caution": "Some of these results are doubtful; see the notes after them.", "values": {"electron_frohlich_coupling": null, "electron_polaron_binding_meV": null, "electron_polaron_mass_m_e": null, "hole_frohlich_coupling": null, "hole_polaron_binding_meV": null, "hole_polaron_mass_m_e": null, "mean_longitudinal_polar_phonon_meV": null}, "structure": {"cell": {"a": 4.644, "c": 8.763}, "sites": [["Li", "2c", 0, 0.5, 0.0801], ["Re", "2c", 0, 0.5, 0.7219], ["O", "4e", 0.2, 0.7, 0.6023], ["F", "4e", 0.1885, 0.6885, 0.9047], ["F", "4e", 0.2195, 0.7195, 0.2402]], "relaxed_in": "r²SCAN+rVV10", "starting_structure": "a measured one from the Crystallography Open Database"}, "ground_state": {"method": "r²SCAN+rVV10", "program": "dft", "energy_above_hull_meV_per_atom": 0, "magnetic_order": "none"}, "notes_on_the_results": {"notes": ["A vibration at Γ is too near zero to tell whether the crystal would distort. It lies at 28i cm⁻¹, and its kinetic energy is 69% F and 31% O.", "ε∞ is 2.63. What follows is for the undistorted crystal, and leaves out any vibration that stays imaginary with the long wave's own field. By the others, 1/ε∞ − 1/ε₀, as a mean over directions, is 0.209. The longitudinal polar modes that screen most lie between 36 and 83 meV. Of all this, only ε∞ counts as a value.", "Electrons, at M: the conductivity mass is 16, and α uses ⟨√m⟩² = 21, over 2 bands. Summed over the polar modes, α is 14.05, and with a mean phonon of 59 meV the length √(ħ/2mω) is 1.8 Å. The polaron is bound by 1410 meV, and its mass is 63000. With the band's anisotropy, the coupling is taken to add to the polaron's mass as α = 21.76 would in a round band. The bands' mixing, which is left out, would make the polaron heavier. By direction and band, the masses run from about 7.7 to 250 or more, so one mass stands for them only roughly. The polaron's binding and mass are unsure, since so strongly coupled a carrier may well trap itself and hop, which a large polaron's model doesn't describe. None of these numbers for the electrons counts as a value, since the crystal may distort, and since in r²SCAN+rVV10 another valley at Γ, or a flat stretch of the band, lies within 0.05 eV of their edge, and the model leaves that out.", "Holes, at A: the conductivity mass is 30, and α uses ⟨√m⟩² = 32, over 2 bands. Summed over the polar modes, α is 18.27, and with a mean phonon of 58 meV the length √(ħ/2mω) is 1.4 Å. The polaron is bound by 2210 meV, and its mass is 84000. The bands' mixing, which is left out, would make the polaron heavier. By direction and band, the masses run from about 17 to 53 or more, so one mass stands for them only roughly. The polaron's binding and mass are unsure, since so strongly coupled a carrier may well trap itself and hop, which a large polaron's model doesn't describe. None of these numbers for the holes counts as a value, since the crystal may distort."]}, "run_times": {"this_property": ["r²SCAN+rVV10 finite-difference Γ-point phonons with their ground state (16 atoms, 75 k-points): 52 s on 16 vCPUs (AMD EPYC).", "r²SCAN DFPT permittivity and Born charges with their ground state (16 atoms, 75 k-points, further k-points of its own for the field's response): 13 s on 16 vCPUs (AMD EPYC).", "r²SCAN+rVV10 single point with band energies, 2 runs (16 atoms, 75 k-points, bands at 49 k-points): 8 to 9 s each on 16 vCPUs (AMD EPYC).", "r²SCAN+rVV10 single point with band energies, 3 runs (16 atoms, 75 k-points, bands at 3 k-points): 7 to 9 s each on 4 vCPUs (AMD EPYC), summing to 25 s.", "Together these used 24 vCPU-minutes."]}}